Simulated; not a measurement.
{"formula": "BaCuO2", "space_group": "Cmcm", "property": "electronic permittivity and Born charges", "method": {"name": "HSE06 perturbation theory, with the ions held, on the structure from r²SCAN, in its magnetic order and averaged over that order's domains", "program": "dft", "known_error": "In our tests of HSE06 on 15 magnetic insulators, beside four in which it gave no value or didn't finish, the electronic permittivity was typically 6% from the measured one, and no crystal's mean error was much over 10%, except in two compounds of Eu, whose values were 20 and 51% too high."}, "notes": ["The indices and the reflectance, at normal incidence, hold well below the gap and above the vibrations, and the polarisability is by Clausius and Mossotti's relation. A single permittivity is a mean over directions, and the single index and the reflectance follow from the mean electronic permittivity. The principal indices are listed lowest first, and the birefringence is their spread.", "Tensors have x along a and y in the plane of a and b, and a Born tensor is that of the atom at its site's listed position, with a row for each direction of the field. An element's sites are numbered in the structure's order.", "The structure's stability wasn't tested in HSE06.", "The remaining notes are on the crystal's structure and ground state.", "r²SCAN can choose the wrong magnetic order, or give one to a crystal that really has none."], "caution": "Some of these results are doubtful; see the notes after them.", "structure": {"cell": {"a": 3.963, "b": 16.542, "c": 4.019}, "sites": [["Ba", "4c", 0, 0.1643, 0.25], ["Cu", "4c", 0, 0.4391, 0.25], ["O", "4c", 0, 0.3249, 0.25], ["O", "4c", 0, 0.5524, 0.25]], "relaxed_in": "r²SCAN", "starting_structure": "a calculated one from the Materials Project"}, "values": {"electronic_permittivity": 4.34, "refractive_index": 2.08, "principal_refractive_indices": [1.856, 2.049, 2.32], "birefringence": 0.464, "reflectance_below_the_gap": 0.124, "electronic_polarisability_Å3_per_formula_unit": 8.29, "electronic_permittivity_tensor": [[3.45, 0, 0], [0, 4.2, 0], [0, 0, 5.38]], "born_charges_e": [{"site": "Ba", "mean": 2.72, "tensor": [[3.0, 0, 0], [0, 2.79, 0], [0, 0, 2.37]]}, {"site": "Cu", "mean": 1.69, "tensor": [[0.28, 0, 0], [0, 2.09, 0], [0, 0, 2.69]]}, {"site": "O1", "mean": -2.32, "tensor": [[-2.06, 0, 0], [0, -2.81, 0], [0, 0, -2.11]]}, {"site": "O2", "mean": -2.09, "tensor": [[-1.22, 0, 0], [0, -2.07, 0], [0, 0, -2.96]]}]}, "ground_state": {"method": "r²SCAN", "program": "dft", "energy_above_hull_meV_per_atom": 0, "magnetic_order": "antiferromagnetic"}, "notes_on_the_results": {"notes": ["Where the gap without exact exchange is narrow or closed, as it is here, HSE06's electronic permittivity can be far off.", "The remaining notes are on the crystal's structure and ground state.", "Without a U, the gap in r²SCAN of a compound with moments on an open d shell can be several times too narrow."]}, "run_times": {"this_property": ["HSE06 single point (16 atoms, 36 k-points, spin-polarised): 5.8 min on 16 vCPUs (Intel Xeon).", "HSE06 DFPT permittivity and Born charges with their ground state (16 atoms, 36 k-points, spin-polarised): 53 min on 16 vCPUs (AMD EPYC).", "Together these used 16 vCPU-hours."]}}